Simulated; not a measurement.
{"property": "adsorption energy", "adsorbate": "CO2", "adsorbate_name": "carbon dioxide", "adsorbate_formula": "CO2", "surface": "Ir(111), with a quarter layer of O in fcc hollows (2×2)", "series": ["Adsorption of oxidants on Ir(111), with a quarter layer of O in fcc hollows (2×2), changing the oxidant", "Adsorption of CO2 on metals with adsorbed O, changing the metal, with its usual cover of O"], "definition": "The energy of the slab with one adsorbate, less those of the relaxed clean slab and the free adsorbate, so that a negative one means binding. It has no zero-point, thermal or spin–orbit term.", "method": "Plane-wave PAW DFT, with a dipole correction and Gaussian smearing of 0.2 eV, extrapolated to none. r²SCAN+rVV10 relaxed the slabs at a cutoff of 570 eV with a shifted 2×2 mesh, and their energies are single points with a shifted 3×3 mesh. rev-vdW-DF2 and vdW-DF2 each relaxed the lowest structure and its references again, with no search of its own (so a looser form may be lower in it) and with the slab scaled to its own lattice, at 510 eV (570 for vdW-DF2). The free adsorbate is in a box, at Γ with 0.01 eV of smearing. The DFT code's cutoffs are the middle of a smooth edge, and its single points have its search for lower electronic states. The slab's runs have no spin.", "slab": "The slab was cut from the bulk crystal, with 4 atomic layers. The lowest 2 are held at the bulk's places. Its cell has 64 Ir and 4 O, and one adsorbate on one side, which is 0.98 per nm².", "search": "The learned potential PET-MAD with D3 and another learned potential proposed poses from 208 starts and 24 further moves. DFT took a few steps in 10 trials, and went on to relax 2. The search was for the whole molecule, and didn't look for its reactions, whose products may lie much lower. Starts were put in contact, so a barrier may lie between the gas and a structure here.", "known_errors": "This sort of face wasn't checked against measurements. On others r²SCAN+rVV10 mostly bound small adsorbates too strongly, with mean errors of 23% for atoms, radicals and CO on bare metals, 31% for other molecules there and 41% on bare conducting compounds. Against the RPA on its own structures, on Cu, Ru, Mo and TiN, r²SCAN+rVV10 bound molecules more strongly by 0.42 eV on average (44%, in 38 cases), and atoms and radicals by 0.45 eV (12%, in 17). rev-vdW-DF2 did so by 21% and 13%. In 70 random cases, two searches that were at least as thorough as this one differed by over 0.05 eV in five (by up to 1.2 eV, or about 50%), and in a sixth only one of them found a minimum with the molecule whole. So a lower structure is missed in a few per cent or more. In 25 cases, 1.3 to 2 times the area moved the energy by 0.02 eV on average (1%), and 0.19 at most. On ten metallic faces two more held layers moved CO's and O's energies by 0.06 eV on average (2%), and by 0.13 at most. ", "adsorption_energy_eV": {"r²SCAN+rVV10": -0.35, "rev-vdW-DF2": -0.22, "vdW-DF2": -0.22}, "agreement": "The 3 functionals agree on the sign. They span 0.13 eV, or 37% of r²SCAN+rVV10's value.", "in_r²SCAN+rVV10": {"geometry": {"about": "A bond here is a distance within 0.4 Å of the sum of two covalent radii, or 0.3 Å with H, and a partial one within about 0.7 Å.", "binding": "Its O is near enough to the surface's Ir for a long or partial bond.", "bonds_to_the_surface": {"adsorbate O (which had bonds to 1 C) to surface Ir": {"ang": [2.65], "bond_index_ICOBI": [0.06]}}, "height_of_its_lowest_O_over_the_outermost_O_ang": 1.39, "its_most_changed_bonds_free_and_adsorbed_ang": {"C–O": [[1.16, 1.169], [1.16, 1.155]]}, "largest_move_in_the_slab_but_for_H_ang": {"O": 0.02}, "shortest_distance_to_its_periodic_images_ang": 9.09}, "parts_of_the_energy_eV": {"straining_the_slab": 0.01, "straining_the_adsorbate": 0.0, "joining_the_two_in_those_shapes": -0.36}, "rVV10's_term_within_the_whole_eV": -0.21, "bader_charges_e": {"net_on_the_adsorbate's_atoms": 0.0, "at_its_closest_bonds_before_and_after": {"adsorbate O (which had bonds to 1 C)": [-1.17, -1.19], "surface Ir": [-0.06, 0.01]}}, "dipole_of_the_free_adsorbate_debye": 0.0, "work_function_clean_and_covered_eV": [5.76, 5.52], "d_band_centre_of_the_clean_site_from_the_fermi_level_eV": {"Ir": -2.27}, "vibrations": {"about": "Harmonic and unscaled. The slab is fixed. Modes against the surface are rough, and those under 100 cm⁻¹ aren't listed.", "free_per_cm": [2416, 1361, 668, 668], "adsorbed_per_cm": [2383, 1347, 644, 632], "change_of_zero_point_energy_on_adsorption_eV": 0.01}, "other_relaxed_structures": [{"binding": "Its C is bonded to 1 O of the surface; 2 of its O are each bonded to 1 Ir of the surface. Within the slab 2 Ir–O bonds opened.", "closest_bonds": ["adsorbate C (which had bonds to 2 O) to surface O (which had bonds to 3 Ir), 1.30 Å", "adsorbate O (which had bonds to 1 C) to surface Ir, 2.07 Å"], "energy_from_the_same_zero_eV": -0.1}], "structure": {"about": "In Å, from the slab's nearest atom, with z along the outward normal.", "cell_ang": [[10.844, 0.0, 0.0], [-5.422, 9.391, 0.0], [0.0, 0.0, 25.0]], "adsorbate": ["O 1.84 -1.14 3.60", "C 0.95 -0.59 3.12", "O 0.04 -0.03 2.65"], "nearest_atoms_of_the_slab": ["Ir 0.00 0.00 0.00", "O 0.00 -3.12 1.26", "O 2.70 1.56 1.26", "O -2.71 1.56 1.25", "Ir 1.42 -2.32 0.05", "Ir 2.72 -0.07 0.05", "Ir -1.42 -2.32 0.06", "Ir 1.29 2.39 0.06", "Ir -2.72 -0.07 0.06", "Ir -1.30 2.39 0.06"]}}, "as_the_other_functionals_relaxed_it": {"rev-vdW-DF2": {"lattice_longer_by_percent": 0.6, "binding": "No atom of it is within bonding distance of the surface, and it has no ordinary hydrogen bond.", "distance_from_its_O_to_Ir_ang": 2.9}, "vdW-DF2": {"lattice_longer_by_percent": 4.0, "binding": "No atom of it is within bonding distance of the surface, and it has no ordinary hydrogen bond.", "distance_from_its_O_to_Ir_ang": 3.21}}, "orbital_levels_from_the_vacuum_eV": {"about": "An empty level within 1.2 eV of the vacuum is left out.", "r²SCAN+rVV10": {"free_adsorbate": {"highest_filled": -9.39}}}, "runs_below": "They are those on the slab with its adsorbate, and any that ran out of memory. The references' had like inputs, and are left out with their warnings. The first steps were stopped after six on purpose, which the DFT code can call a failure.", "run_times": ["relaxations with a learned potential, and not DFT (71 atoms): 24 s on one shared H100.", "search for poses with the learned potential PET-MAD-S 1.6.0 and D3 (71 atoms): 765 s on 16 vCPUs (Intel Xeon).", "r²SCAN+rVV10 first steps from several poses in the DFT code, 3 runs (71 atoms): 681 to 1,349 s each on 8 vCPUs (AMD EPYC, Intel Xeon).", "r²SCAN+rVV10 relaxation (71 atoms): 185 s on 8 vCPUs (Intel Xeon).", "r²SCAN+rVV10 forces at displaced structures, for vibrations, in the DFT code (71 atoms): 3,203 s on 8 vCPUs (Intel Xeon).", "r²SCAN+rVV10 single point, 2 runs (71 atoms): 325 to 591 s each on 8 vCPUs (AMD EPYC).", "rev-vdW-DF2 relaxation (71 atoms): 464 s on 8 vCPUs (Intel Xeon).", "rev-vdW-DF2 single point (71 atoms): 259 s on 8 vCPUs (Intel Xeon).", "vdW-DF2 relaxation (71 atoms): 873 s on 8 vCPUs (Intel Xeon).", "vdW-DF2 single point (71 atoms): 93 s on 8 vCPUs (AMD EPYC)."]}